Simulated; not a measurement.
{"formula": "Ca2PtCu", "space_group": "Amm2", "property": "optical response and colour of a metal", "method": {"name": "r²SCAN", "program": "dft", "known_error": "In our tests on 21 metals, its reflectance near 633 nm missed the measured one by 4 percentage points in the median, but by 19 to 28 in copper, TiN and AuAl₂, and in an earlier test by 38 in VN."}, "notes": ["The spectrum is that of independent particles, without local fields or spin–orbit coupling. The free electrons' damping isn't calculated, but taken as 0.1 eV. The transitions between bands are smeared by 0.1 eV, and their lifetimes, which would smooth peaks and dips, are left out.", "A reflectance is a flat surface's at normal incidence, and the colour is that of its mirror reflection in daylight. They and ε are means over polarisations. The film is free-standing and has that mean ε, and the sunlight is AM1.5G. The sphere is far smaller than the wavelength, and a value for a range is a mean over photon energy.", "r²SCAN puts the filled d bands of Cu too high, so any transitions from them begin too low, in a true metal by some tenths of an eV.", "The lowest plasmon is taken as the first energy at which ε₁ rises through zero with an ε₂ under 2, or under 5 if that zero is sharp. The strongest peak of energy loss can lie far higher."], "caution": "The crystal's structure or ground state is in some doubt; see the notes after the results.", "values": {"unscreened_plasma_energy_of_free_electrons_eV": 4.19, "least_unscreened_plasma_energy_over_polarisations_eV": 3.19, "polarisation_of_plasmon_and_onset": "along a", "lowest_plasmon_eV": 6.92, "interband_onset_eV": null, "reflectance_percent": {"450 nm": 49, "550 nm": 50, "633 nm": 49, "650 nm": 49}, "permittivity_at_633_nm": {"ε1": -1.8, "ε2": 13}, "interband_ε2": {"0.5 eV": 16, "0.75 eV": 17, "1 eV": 19, "1.25 eV": 20, "1.5 eV": 19, "2 eV": 13, "3 eV": 7.3, "5 eV": 4.7}, "plasmonic_quality_−ε1/ε2_at_633_nm": 0.14, "colour_CIELAB": {"L*": 76, "a*": -2, "b*": 1, "C*": 2}, "sunlight_absorbed_by_an_opaque_piece_percent": 46, "daylight_through_a_10_nm_film_percent": 34, "width_of_hyperbolic_range_eV": 0.0, "absorption_of_a_small_sphere_in_water_um2_per_um3": {"400 to 700 nm": 23, "700 to 1350 nm": 8.3}, "mean_interband_ε2_from_800_to_2500_nm": 19}, "structure": {"cell": {"a": 4.259, "b": 4.101, "c": 10.579}, "sites": [["Ca", "2a", 0, 0, 0], ["Ca", "2b", 0.5, 0, 0.2837], ["Pt", "2a", 0, 0, 0.7085], ["Cu", "2b", 0.5, 0, 0.579]], "relaxed_in": "r²SCAN", "starting_structure": "a calculated one from the Alexandria database"}, "ground_state": {"method": "r²SCAN", "program": "dft", "energy_above_hull_meV_per_atom": 19, "magnetic_order": "none"}, "notes_on_the_results": {"notes": ["The free electrons' plasma energy is 4.19 eV (5.2 along a, 4.0 along b and 3.2 along c). The plasmon is given for light polarised along a, where the crystal conducts best. That polarisation's ε₁ first rises through zero at 1.08 eV, but with an ε₂ of 24 that is too damped to count as a plasmon. The lowest zero that is sharp, or has little loss, is the plasmon at 6.92 eV. By axis, the lowest plasmons are: 6.92 eV (a zero at 1.08 eV is too damped) along a, none under 8 eV (a zero at 1.62 eV is too damped) along b and none under 8 eV (a zero at 0.52 eV is too damped) along c.", "Up to 8 eV, the mean ε₂ of the transitions between bands has a local peak of 20 at 1.3 eV. For light polarised along a, the ε₂ of the transitions between bands is already over 1 at 0.3 eV, the lowest energy that is looked at, so no onset is given. A clear window, in which it stays under 1 just above the plasmon, is looked for only where the plasmon lies under 5 eV.", "At 633 nm, by axis, ε is −7.8 + 17i along a, 1.9 + 9.8i along b and 0.46 + 13i along c. Depending on the polarisation, it reflects 62% along a, 38% along b and 46% along c, a contrast of 23 points by the unrounded values.", "The absorption of a small sphere of it in water has no strong, clear peak between 0.5 and 5 eV, but rises to 100 μm² per μm³ by 5 eV. The sphere's plasmon needs ε₁ near −3.5 and a small ε₂.", "From 1.63 eV to 3.84 eV, ε₁ is negative for one polarisation and positive for another, and that is the widest of several such stretches. But to count as hyperbolic it has to be larger in size than ε₂ in both, and no such range is 0.05 eV wide. Within that stretch it comes nearest at 2.48 eV, where ε is −7.9 + 11i along a, 2.7 + 9.0i along b and −1.8 + 10i along c.", "The remaining notes are on the crystal's structure and ground state.", "Another structure of this formula, one from OQMD in space group P2_1/m, lies 10 meV per atom below the crystal."]}, "run_times": {"this_property": ["r²SCAN single point with independent-particle optics (4 atoms, 672 k-points, 336-point k-mesh for the optics, 72 bands, k·p interpolation between the k-points): 45 s on 4 vCPUs (AMD EPYC)."]}}